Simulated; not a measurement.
{"formula": "NaLaIn2Cl6", "space_group": "R3", "property": "orbital make-up of the electronic states", "method": {"name": "r²SCAN+rVV10, with Löwdin's projections of the states", "program": "our DFT code", "known_error": "In our tests on 61 crystals, our DFT code and VASP agreed within 0.05 eV on a centre and 1 point on a share nine times in ten, but another choice of orbitals often changes a share by 10 to 60% of itself, and typically moves a centre by 0.1 eV, or by 0.3 for an early metal's d and 0.7 for a metal's p."}, "notes": ["Our DFT code projects the states on free atoms' orbitals, made orthogonal by Löwdin's method, and our own script averages over energy, so counts and shares are approximate.", "A shell's centre is the mean energy of the middle 80% of its filled states, over all its element's atoms, and its marks are the means around their 10% and 90% points. Its count includes its share of the bonds, so a formally empty shell has one too.", "Energies are from the valence-band top, and states are counted down to −12 eV, or −17 for La 5d, In 5s, In 5p and Cl 3p. A shell may have gaps between its marks, so its centre is a mean and needn't be a level. Weight in a distant band can pull a mark far out, and the centre too.", "The shares of the highest filled and the lowest empty state are means over any states that are degenerate with them. Those within 0.3 eV can differ, since a flatter band nearby can outweigh that state.", "The rest of the states lies in shells that aren't named, such as most elements' outer s, or in no orbital, as between the atoms. Most metals' empty p shells aren't projected on, so their neighbours' counts and shares take in part of that weight.", "The d shell of La is wide enough to take in part of the neighbours' states, so its weight in the filled states can be too high.", "The f shell of La is empty in the free atom, so its count is mixed in from other states, and its weight in the filled states depends much on the projection.", "r²SCAN puts the empty f levels of La too low, so their share of the lowest empty states can be too high.", "These states are calculated without spin–orbit coupling, which would split In 5p.", "The remaining notes are on the crystal's structure and ground state.", "The gap of a halide in r²SCAN+rVV10 is typically 25 to 35% too narrow, by our tests."], "structure": {"cell": {"a": 7.648, "c": 17.979}, "sites": [["Na", "3a", 0, 0, 0], ["La", "3a", 0, 0, 0.4968], ["In", "3a", 0, 0, 0.2689], ["In", "3a", 0, 0, 0.7734], ["Cl", "9b", 0.0894, 0.7301, 0.0641], ["Cl", "9b", 0.0936, 0.3568, 0.568]], "relaxed_in": "r²SCAN+rVV10", "starting_structure": "a calculated one from the Alexandria database"}, "values": {"filled_shells": {"La 5d": {"electrons_per_atom": 1.5, "centre_eV": null, "lower_mark_eV": null, "upper_mark_eV": -1.9}, "La 4f": {"electrons_per_atom": 0.2, "centre_eV": -1.98, "lower_mark_eV": -2.9, "upper_mark_eV": -1.0}, "In 5s": {"electrons_per_atom": 1.9, "centre_eV": -1.66, "lower_mark_eV": -4.0, "upper_mark_eV": -0.1}, "In 5p": {"electrons_per_atom": 0.7, "centre_eV": null, "lower_mark_eV": null, "upper_mark_eV": -1.4}, "Cl 3p": {"electrons_per_atom": 5.5, "centre_eV": -2.28, "lower_mark_eV": -3.4, "upper_mark_eV": -1.4}}, "shares_within_0.3_eV_of_the_valence_band_top_percent": {"In 5s": 54, "Cl 3p": 40, "In 5p": 2, "La 5d": 2, "the rest": 2}, "shares_within_0.3_eV_of_the_conduction_band_bottom_percent": {"La 4f": 89, "In 5p": 5, "Cl 3p": 2, "La 5d": 1, "the rest": 2}, "shares_of_the_highest_filled_state_percent": {"In 5s": 54, "Cl 3p": 42, "In 5p": 1, "La 5d": 1, "the rest": 1}, "shares_of_the_lowest_empty_state_percent": {"In 5p": 50, "La 5d": 26, "La 4f": 9, "Cl 3p": 6, "the rest": 9}}, "ground_state": {"method": "r²SCAN+rVV10", "program": "our DFT code", "energy_above_hull_meV_per_atom": 74, "magnetic_order": "none"}, "notes_on_the_results": {"notes": ["Part of La 5d lies far down, among the s bands, which pull its lower mark down to −14.5 eV, and can pull its centre too, which comes out at −4.43 eV, so neither is given as a value.", "Part of In 5p lies far down, among the s bands, which pull its lower mark down to −14.8 eV, and can pull its centre too, which comes out at −4.44 eV, so neither is given as a value."]}, "run_times": {"this_property": ["Our DFT code, r²SCAN+rVV10 single point with density of states (10 atoms, 4×4×4 k-mesh, 9×9×9 k-mesh for the density of states): 49 s on 16 vCPUs (Intel Xeon)."]}}